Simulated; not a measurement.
{"formula": "Ta4Rh5", "space_group": "I4/mmm", "property": "surface energy and work function", "of": {"face": "(3 0 1)", "termination": "Ta, with Ta2Rh5 at 0.14 Å beneath it as cut"}, "method": {"name": "r²SCAN on a slab", "program": "dft", "known_error": "In our r²SCAN tests, work functions were 0.2 eV too low on average and up to 0.7 (37 faces of 16 crystals), and five elements' mean surface energies within 21% of measurement; compounds' are untested."}, "notes": ["The surface stress is rough: in our test on one face of a metal, it went from 0.8 to 1.9 N/m with the mesh and the thickness.", "The slab is bare and stoichiometric. A learned potential (PET-OMat) chose its cut and starting positions, from which r²SCAN relaxed it. A reconstruction may have been missed, and no other thickness was tried.", "The values leave out spin–orbit coupling."], "structure": {"cell": {"a": 8.424, "c": 3.928}, "sites": [["Ta", "8i", 0.3132, 0, 0], ["Rh", "2a", 0, 0, 0], ["Rh", "8h", 0.3347, 0.3347, 0]], "relaxed_in": "r²SCAN", "starting_structure": "a calculated one from the Alexandria database", "slab": {"atoms": 45, "thickness_A": 11.4, "surface_cell": {"a": 8.42, "b": 8.38, "gamma": 59.8}}}, "values": {"surface_energy_J_per_m2": 2.35, "work_function_eV": 4.82, "tensile_surface_stress_averaged_over_directions_N_per_m": 3.8, "outer_atoms_move_out_from_slab_middle_A": {"Ta": 0.08}}, "ground_state": {"method": "r²SCAN", "program": "dft", "energy_above_hull_meV_per_atom": 24, "magnetic_order": "none"}, "notes_on_the_results": {"notes": ["The cut breaks 22.9 Ta–Rh (2.64 to 2.82 Å), 13.1 Rh–Rh (2.78 to 2.82 Å) and 8.2 Ta–Ta (2.97 to 3.15 Å) bonds per nm², for the two new faces together."]}, "run_times": {"this_property": ["The learned potential PET-OMat, first guess at the structure, which DFT may not use (9 atoms): 13 s on 4 vCPUs (AMD EPYC).", "The learned potential PET-OMat, screening and relaxations of candidate slabs, 3 runs (at most 112 atoms): from 36 s (1 face) to 3.3 min (12 faces) on 16 vCPUs (AMD EPYC), summing to 4.6 min.", "r²SCAN relaxation in a fixed cell, 5 runs (cell with vacuum): from 60 s (45 atoms, 25 k-points, 6 steps) to 2.6 min (54 atoms, 40 k-points, 6 steps) on 16 vCPUs (Intel Xeon), summing to 8.1 min.", "r²SCAN single point, 8 runs: from 38 s (9 atoms, 2,156 k-points) to 4.6 min (54 atoms, 70 k-points, cell with vacuum) on 16 vCPUs (Intel Xeon), summing to 17 min.", "r²SCAN single point, 2 runs (9 atoms): 97 s (1,421 k-points) and 3.3 min (1,568 k-points) on 4 vCPUs (Intel Xeon).", "Together these used 8.1 vCPU-hours.", "These runs were for 5 cuts of its faces together."]}}